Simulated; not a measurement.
{"step": "cyclo[CH(SiCl2)CHCHCHCH]* → (Cp)* + SiCl2*", "abbreviations": {"Cp": "cyclopentadienyl, C5H5"}, "face": "CoSi(100)", "about": "Part of a network of reactions for the thermal atomic layer deposition of CoSi on itself. The slab was cut from the crystal at rev-vdW-DF2's lattice (a = 4.419 Å), and is 7.5 Å thick, with its lowest 50% of atoms held and Co and Si outermost. In rev-vdW-DF2 it had the lowest surface energy, by only 1 to 3%, of 29 endings of 6 low-index faces that aren't polar, each in its smallest cell, at chemical potentials midway between those of the film's equilibria with its two neighbouring solids. In rev-vdW-DF2's tests of this slab with Cl, CO and an adatom, a finer k-mesh than the energies' moved an energy of adsorption by up to 0.008 eV (0.5%), a wider cell (where the site was the same) by 0.005 eV (0.3%), and more held layers by 0.01 eV (0.7%), where the percentages are of those energies' mean size. The clean slab has no moment in rev-vdW-DF2, but r²SCAN+rVV10 has a magnetic state that is 20 meV an atom lower, which isn't used.", "method": "Plane-wave PAW DFT in our DFT code. rev-vdW-DF2 made the structures and vibrations, from starts that learned potentials proposed, and r²SCAN+rVV10, optB88-vdW and RPBE are single points on those structures. optB88-vdW is close kin to rev-vdW-DF2, so their agreement shows little, and RPBE has no dispersion, so it binds large fragments too weakly. A star marks what is adsorbed. Each fragment is alone in its cell on a clean face, where a film that grows is crowded and rough. Energies are electronic, with no zero-point energy unless they say so. The slab is Co48Si48, with its lowest 48 atoms held, in a cell of 1.17 nm² by 25 Å, with a dipole correction. Its k-mesh is 2×2 shifted for structures and 3×3 for energies, which are extrapolated from a Gaussian smearing of 0.2 eV. Each energy had a search for lower electronic states. rev-vdW-DF2's also tested for a magnet, and the other methods have spin only where it found one. Wavenumbers are with the slab held still, so by the reduced mass the stretch of a bond to one of its atoms is too low, by up to about half where that atom is much the lighter. Reactants and products are each at their lowest found, and apart, from runs that aren't among those timed here. Atoms count as bonded within 1.22 times the sum of their covalent radii plus 0.1 Å, and hollows of different stacking aren't told apart.", "search": "The learned potential PET-MAD began 18 scans and 40 guesses with the bonds half made, and refined the lowest, which it also tried at 24 other places. Another learned potential climbed from 32 copies of the lowest tops. DFT tried 4 of the lowest paths, and a lower one may exist. Moves between sites and conformers are taken to be faster than the step. One calculator jumped between all these structures, which is the likely cause of any warning on its trajectory's energy.", "known_errors": ["Against 15 barriers of small molecules on Ru, Rh, Ir and NiAl, derived from measurements (three are those of functionals that match molecular beams, one of them RPBE), the mean absolute error was 0.41 eV (46% of the mean size) in rev-vdW-DF2, 0.50 (55%) in r²SCAN+rVV10, 0.35 (39%) in optB88-vdW and 0.16 (18%) in RPBE. On average rev-vdW-DF2 put the 7 from the gas 0.56 eV (77%) too low, the 5 splittings on the surface 0.29 eV (31%) too low and the 3 recombinations 0.28 eV (22%) too high. In rev-vdW-DF2, 29 differences between them of over 0.2 eV (0.87 on average) were 58% off, and 86% had the right sign. So rev-vdW-DF2 missed our pass mark (0.2 eV and 25%, with differences under 50% off and 85% right in sign). RPBE met it. Trends between faces are barely tested. No measured case had a halogen, a precursor or a large ligand, or was on Mo or a silicide.", "A random 162 steps were searched again on PET-MAD alone, about three times as hard and from another seed. In rev-vdW-DF2 its top was over 0.1 eV lower (about 14% of a typical barrier) in 24, and that much higher in 11. Only 10 of the lower ones were converged saddles that lead to the products, and those were at most 0.5 eV lower.", "As a test of the program alone, VASP made r²SCAN+rVV10 single points on the same structures for 1099 steps of smaller fragments without spin. Its barriers differed from our DFT code's by a mean 0.004 eV (0.6% of their mean size), and by at most 0.03."], "outcome": "The top is a saddle that was converged on DFT's forces, with a negative curvature along its mode. DFT relaxations from its two sides gave the structures before and after it. Those could stop at 0.05 eV/Å, so either may be a shelf and no true minimum.", "top_above_the_reactants_eV": {"rev-vdW-DF2": 0.64, "r²SCAN+rVV10": 0.7, "optB88-vdW": 0.61, "RPBE": 0.47, "range": "0.23 eV, 38% of their mean size (0.09 eV without RPBE)"}, "reaction_energy_eV": {"rev-vdW-DF2": 0.27, "r²SCAN+rVV10": 0.23, "optB88-vdW": 0.36, "RPBE": 0.22, "range": "0.14 eV, 52% of their mean size (0.13 eV without RPBE)", "signs": "agree"}, "rates": {"about": "By transition-state theory, at kT/h over the highest in free energy of the top and the two sides, with no tunnelling, diffusion or count of equivalent paths. Where two fragments meet, a constant is per site, and is to be multiplied by both coverages. The adsorbate's atoms vibrate harmonically on a rigid slab, with imaginary modes and those under 50 cm⁻¹ raised to that, which understates the entropy of what is loosely bound.", "°C": [200, 300, 400], "forward": {"rev-vdW-DF2_zero_point_change_to_the_top_eV": -0.02, "rev-vdW-DF2_prefactor_over_the_top_at_300_°C_per_s": "1.4e+13", "log10_rate_constant_per_s": {"rev-vdW-DF2": [6.5, 7.7, 8.6], "r²SCAN+rVV10": [5.9, 7.2, 8.2], "optB88-vdW": [6.8, 8.0, 8.8], "RPBE": [8.3, 9.2, 9.8], "range": [2.4, 2.0, 1.6], "range_without_RPBE": [0.9, 0.8, 0.6]}}, "backward": {"rev-vdW-DF2_zero_point_change_to_the_top_eV": -0.01, "rev-vdW-DF2_prefactor_over_the_top_at_300_°C_per_s": "3.1e+12", "log10_rate_constant_per_s": {"rev-vdW-DF2": [8.8, 9.4, 9.9], "r²SCAN+rVV10": [7.6, 8.5, 9.1], "optB88-vdW": [10.0, 10.4, 10.7], "RPBE": [9.9, 10.4, 10.7], "range": [2.4, 1.9, 1.6], "range_without_RPBE": [2.4, 1.9, 1.6]}}}, "in_rev-vdW-DF2": {"apart": {"cyclo[CH(SiCl2)CHCHCHCH]*": "Si to 1 Co; C to 1 Co (×2); C to 1 Si", "(Cp)*": "C to 1 Si; C to 1 Co (×2)", "SiCl2*": "Cl to 1 Co; Si to 2 Co and 1 Si"}, "along_the_path": {"before": {"eV_against_the_top_on_the_structures_mesh": -0.5, "parting_Si2–C4_Å": 1.95, "bonded": "Si to 1 Co; C to 1 Co (×2)"}, "top": {"eV_against_the_top_on_the_structures_mesh": 0.0, "parting_Si2–C4_Å": 2.56, "bonded": "Si to 1 Co; C to 1 Co (×2); C to 1 Si"}, "after": {"eV_against_the_top_on_the_structures_mesh": -0.11, "parting_Si2–C4_Å": 3.34, "bonded": "Si to 1 Co; C to 1 Co (×2); C to 1 Si"}}, "at_the_top": {"bonds_to_the_slab_Å": {"Si2–Co(s)": [2.13], "C6–Co(s)": [2.27], "C8–Co(s)": [2.09], "C10–Si(s)": [2.06]}, "own_bonds_Å": {"Cl1–Si2": 2.13, "Si2–Cl3": 2.1, "C4–C6": 1.47, "C6–C8": 1.42, "C8–C10": 1.5, "C4–C12": 1.39, "C10–C12": 1.44}, "bader_charge_e": -0.42, "bader_charges_e": {"Cl1": -0.74, "Si2": 1.57, "Cl3": -0.74, "C4": -0.15, "C6": -0.1, "C8": -0.13, "C10": -0.42, "C12": -0.02}, "work_function_eV": {"clean": 4.79, "with_it": 4.69}, "d_band_centre_of_the_bonded_atoms_when_clean_eV": -1.05, "largest_move_of_a_slab_atom_Å": 0.18, "wavenumbers_cm-1": "148i 26 62 71 115 131 138 161 166 178 244 275 321 453 505 563 591 704 750 775 797 807 866 901 925 975 1018 1043 1055 1220 1259 1311 1356 1435 3022 3079 3091 3116 3128", "structure_Å": "Cl1 0.00 0.00 3.20; Si2 -1.33 1.25 2.11; Cl3 -2.83 1.56 3.55; C4 -0.06 3.36 2.84; H5 -0.09 2.55 3.58; C6 1.21 3.86 2.31; H7 2.17 3.44 2.60; C8 1.03 5.22 1.95; H9 1.78 6.00 2.05; C10 -0.44 5.52 2.11; H11 -0.78 6.52 2.41; C12 -1.01 4.36 2.74; H13 -2.06 4.28 3.05; Co(s) -1.62 1.23 0.01; Co(s) 1.44 4.34 0.10; Si(s) -0.72 5.40 0.07"}}, "run_times": ["a search for a fragment's poses with the learned potential PET-MAD (109 atoms): 922 s on 16 vCPUs (AMD EPYC).", "a search for a step's saddles with the learned potential PET-MAD (109 atoms): 1,289 s on 16 vCPUs (AMD EPYC).", "rev-vdW-DF2 search for a saddle and its ends in our DFT code, with the learned potential PET-MAD choosing the steps, 2 runs (109 atoms): 555 to 1,269 s each on 16 vCPUs (AMD EPYC).", "rev-vdW-DF2 relaxation of a slab in our DFT code (96 atoms): 26 s on 16 vCPUs (AMD EPYC).", "rev-vdW-DF2 single point on a slab in our DFT code, with a search for lower electronic states, 3 runs (96 to 109 atoms): 18 to 834 s each on 16 vCPUs (AMD EPYC).", "r²SCAN+rVV10 single point on a slab in our DFT code, with a search for lower electronic states, 2 runs (96 to 109 atoms): 173 to 288 s each on 16 vCPUs (AMD EPYC).", "optB88-vdW single point on a slab in our DFT code, with a search for lower electronic states, 2 runs (96 to 109 atoms): 42 to 87 s each on 16 vCPUs (AMD EPYC).", "RPBE single point on a slab in our DFT code, with a search for lower electronic states, 2 runs (96 to 109 atoms): 36 to 71 s each on 16 vCPUs (AMD EPYC).", "searches for saddles and their ends with a learned potential, and not DFT (109 atoms): 30 s on one shared H100.", "rev-vdW-DF2 force constants of an adsorbate by finite differences in our DFT code, 3 runs (109 atoms): 573 to 987 s each on 16 vCPUs (AMD EPYC)."]}